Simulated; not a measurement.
{"formula": "PaO2Br", "space_group": "Cmcm", "property": "refractive index and optical absorption", "method": {"name": "r²SCAN with spin–orbit coupling, by independent particles, with the shift that would give HSE06's gap without the coupling, and without excitons, local fields or phonons", "program": "dft", "known_error": "In our tests it missed 15 measured gaps of compounds of Tl, Pb or Bi by 0.4 eV on average, mostly too low, and eight refractive indices were 4% too high."}, "notes": ["Each transition is smeared by 0.1 eV, which limits how well an onset is placed.", "Local fields would lower the index and the absorption most for light polarised perpendicular to its layers. In our tests on four layered semiconductors, that index less the one within the layers was 0.2 to 0.6 too high, so a large birefringence may be half the real one, and a small one many times too small or of the wrong sign. r²SCAN misplaces the f levels of Pa, so the transitions from or to them are unreliable.", "The remaining notes are on the crystal's structure and ground state.", "Few compounds of Pa have been made, so a missing competing phase is likelier than usual.", "Where empty 5f levels set the gap, that in r²SCAN+rVV10 can be far narrower than a hybrid functional's, and we haven't tested it against measurement.", "With spin–orbit coupling a gap in r²SCAN+rVV10 is usually too narrow, so it needn't be nearer the real one than the gap without."], "structure": {"cell": {"a": 4.165, "b": 20.243, "c": 4.037}, "sites": [["Pa", "4c", 0, 0.0783, 0.25], ["O", "4c", 0, 0.5787, 0.25], ["O", "4c", 0, 0.9642, 0.25], ["Br", "4c", 0, 0.8136, 0.25]], "relaxed_in": "r²SCAN+rVV10", "starting_structure": "a guess, made by putting other elements into another crystal's structure, and relaxing or resizing it with learned potentials"}, "values": {"refractive_index_at_long_wavelengths": 2.05, "electronic_permittivity": 4.2, "refractive_index_at_589_nm": 2.12, "refractive_index_at_589_nm_by_polarisation": {"along a": 2.04, "along b": 2.11, "along c": 2.2}, "birefringence_at_long_wavelengths": 0.114, "birefringence_at_589_nm": 0.154, "abbe_number": 19, "onset_of_direct_absorption_at_1_per_μm_eV": 3.64, "onset_above_band_gap_eV": 0.17, "onset_of_direct_absorption_at_10_per_μm_eV": 3.85, "direct_absorption_at_589_nm_per_μm": 0, "efficiency_of_an_ideal_solar_cell_0.5_μm_thick_by_direct_absorption_percent": 0.7}, "ground_state": {"method": "r²SCAN+rVV10", "program": "dft", "energy_above_hull_meV_per_atom": 0, "magnetic_order": "none"}, "notes_on_the_results": {"notes": ["Every transition is moved up by 1.24 eV, which without the coupling would make the least direct gap 3.89 eV, as in HSE06. The coupling narrows r²SCAN's least direct gap by 0.30 eV, to 2.36 eV, which the shift makes 3.59 eV. It narrows r²SCAN's band gap by 0.36 eV, and the same change turns the 3.84 eV in HSE06 into 3.47 eV.", "Some polarisation reaches 1 per μm at 3.63 eV, and at 4.22 eV all of them do, a spread of 0.60 eV. By axis, it is first reached at 4.22 eV along a, 3.63 eV along b and 3.63 eV along c.", "Up to 11 eV, the mean ε₂, smoothed by 0.1 eV, has peaks of 3.5 at 5.5 eV and 3.4 at 7.9 eV.", "Without the coupling, by the same functional and shift, absorption would reach 1 per μm at 3.99 eV, which is 0.15 eV above its band gap of 3.84 eV; the spread between polarisations would be 0.39 eV; the index at 589 nm would be 2.13; the Abbe number would be 20.3; a film's efficiency would be 0.0%."]}, "run_times": {"this_property": ["r²SCAN single point, 2 runs (8 atoms): 7 s (60 k-points) and 11 s (270 k-points) on 4 vCPUs (AMD EPYC).", "r²SCAN single point with band energies, 3 runs (8 atoms, 60 k-points): from 7 s (bands at 18 k-points) to 10 s (bands at 84 k-points) on 4 vCPUs, summing to 25 s.", "HSE06 single point with band energies (8 atoms, 60 k-points, bands at 5 k-points): 48 s on 16 vCPUs (AMD EPYC).", "r²SCAN+SOC single point with band energies (8 atoms, 60 k-points, with a search for the band edges over many further k-points): 10 s on 16 vCPUs (Intel Xeon).", "r²SCAN+SOC single point with independent-particle optics (8 atoms, 100 k-points, 6,400-point k-mesh for the optics, 114 empty bands): 14 min on 32 vCPUs (AMD EPYC).", "r²SCAN single point with independent-particle optics (8 atoms, 100 k-points, 6,400-point k-mesh for the optics, 89 bands): 47 s on 16 vCPUs (AMD EPYC).", "r²SCAN single point with independent-particle optics (8 atoms, 100 k-points, 89 bands, k·p interpolation between the k-points): 58 s on 4 vCPUs (Intel Xeon).", "Together these used 8.1 vCPU-hours."]}}